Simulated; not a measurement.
{"formula": "SrCu2SiS4", "space_group": "I222", "property": "spin–orbit splittings at the band edges", "method": {"name": "r²SCAN with spin–orbit coupling", "program": "dft", "known_error": "In our tests on 11 semiconductors with no atom heavier than tellurium, r²SCAN's split-off energies were typically 5% under the measured ones (in Carrier and Wei, arXiv:cond-mat/0403409), while its gaps are usually too narrow, and its spin splittings have had only one test against measurement (Sakano et al., arXiv:1205.3005)."}, "notes": ["The bands, and so the gap, were made self-consistent with spin–orbit coupling, with no atom moved.", "Coordinates of k are in the reciprocal axes of the conventional cell.", "The remaining notes are on the crystal's structure and ground state.", "r²SCAN puts Cu's and Ag's filled d levels too high, so such a compound's gap is typically 0.6 to 1.1 eV too narrow, and can close."], "caution": "Some of these results are doubtful; see the notes after them.", "structure": {"cell": {"a": 6.17, "b": 6.789, "c": 7.741}, "sites": [["Sr", "2a", 0, 0, 0], ["Cu", "4j", 0, 0.5, 0.179], ["Si", "2c", 0, 0, 0.5], ["S", "8k", 0.2008, 0.1801, 0.34]], "relaxed_in": "r²SCAN", "starting_structure": "a calculated one from the Alexandria database"}, "values": {"r²SCAN_gap_without_the_coupling_eV": 1.13, "r²SCAN_gap_with_the_coupling_eV": 1.12, "valence_top_at": "zone-boundary point k = (0, 0, 1)", "conduction_bottom_at": "zone-boundary point k = (0, 0, 1)", "valence_spin_splitting_meV": 0, "valence_spin_splitting_coefficient_α_eV_Å": 0.06, "conduction_spin_splitting_meV": 0, "conduction_spin_splitting_coefficient_α_eV_Å": "under 0.05"}, "measured": ["Measured on Cu2SrSiS4 (trigonal): band gap 3.4 eV."], "ground_state": {"method": "r²SCAN", "program": "dft", "energy_above_hull_meV_per_atom": 39, "magnetic_order": "none"}, "notes_on_the_results": {"notes": ["r²SCAN's gap with the coupling, 1.12 eV, is well under HSE06's with spin–orbit coupling, 1.89, which can make the spin splittings many times too large.", "Without the coupling, neither edge is a threefold level that lies clear of the other bands, so no split-off energy is given.", "Spins at the valence edge: the band's two branches lie within 1 meV of each other. Near the zone-boundary point k = (0, 0, 1) they part by 2αk, with a linear coefficient α of 0.06 eV Å along [0 0 1], under 0.05 along [0 1 0], and next to nothing at right angles to both. The spins turn the opposite way to k as k goes round the point, in Dresselhaus's pattern. Their component along any one axis makes up at most 68% of their squared length, with each direction of k weighted by its splitting squared. Rashba's pattern makes up 0% of the spins' squared length, with the same weights.", "Spins at the conduction edge: the band's two branches lie within 1 meV of each other. Near the zone-boundary point k = (0, 0, 1) they have no splitting that is linear in k, or one with a coefficient under 0.05 eV Å. The fit gives about 0.024, which is too small to be resolved here."]}, "run_times": {"this_property": ["r²SCAN+SOC single point with band energies (8 atoms, 4×4×4 k-mesh, with a search for the band edges over many further k-points): 23 s on 16 vCPUs (AMD EPYC)."]}}